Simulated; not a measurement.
{"formula": "Tm2S2ICl", "space_group": "Pmm2", "property": "effective masses", "method": {"name": "r²SCAN+rVV10 without spin–orbit coupling or phonons, as the bare bands' conductivity masses, averaged over each edge's carriers at 300 K", "program": "Our DFT code and BoltzTraP2 26.3.1", "known_error": "We have no test with 4f electrons in the core, and in our tests against HSE06 with spin–orbit coupling, r²SCAN's mean masses were 8% off for the electrons of 12 semiconductors and 13% off for the holes of nine, which were mostly too light."}, "notes": ["The layers lie in the ab plane.", "A carrier's mass is the harmonic mean over directions.", "The distance to the next band is the least at one k-point, among the states within 0.1 eV of the edge.", "Spin–orbit coupling on its heavy atoms can change the masses markedly.", "Real 4f levels, which are left out, can lie within the gap, and then take the place of a band edge.", "The remaining notes are on the crystal's structure and ground state.", "Tm is calculated as trivalent, with its 4f electrons held in the core, so their moment and levels are left out. Its PAW file is pslibrary's, regenerated with an added f projector that was set by agreement with VASP.", "Tm's empty 4f level may really lie below the conduction band, and narrow the gap.", "The gap in r²SCAN+rVV10 is usually too narrow, unless a real 4f level lies inside it.", "With spin–orbit coupling a gap in r²SCAN+rVV10 is usually too narrow, so it needn't be nearer the real one than the gap without.", "The ground state's values with spin–orbit coupling are our DFT code's without it, plus the changes that VASP finds in r²SCAN, since our DFT code can't add it with our PAW files that hold 4f electrons in the core."], "caution": "The crystal's structure or ground state is in some doubt; see the notes after the results.", "structure": {"cell": {"a": 3.992, "b": 5.275, "c": 8.215}, "sites": [["Tm", "1a", 0, 0, 0], ["Tm", "1d", 0.5, 0.5, 0.2681], ["S", "1b", 0, 0.5, 0.0493], ["S", "1c", 0.5, 0, 0.2231], ["I", "1b", 0, 0.5, 0.5359], ["Cl", "1c", 0.5, 0, 0.7932]], "relaxed_in": "r²SCAN+rVV10", "starting_structure": "a calculated one from the Open Quantum Materials Database"}, "values": {"electron_mass_mₑ": 0.69, "electron_masses_by_direction_mₑ": {"along a": 0.39, "along c": 0.85, "along b": 1.6}, "electron_mass_within_layers_mₑ": 0.63, "electron_density_of_states_mass_mₑ": 0.8, "effective_density_of_conduction_states_at_300_K_per_cm3": 1.8e+19, "conduction_bottom_at": "Γ", "distance_to_the_next_conduction_band_eV": 0.46, "hole_mass_mₑ": 0.7, "hole_masses_by_direction_mₑ": {"along a": 0.27, "along b": 1.7, "along c": 18}, "hole_mass_within_layers_mₑ": 0.47, "hole_density_of_states_mass_mₑ": 1.4, "effective_density_of_valence_states_at_300_K_per_cm3": 4.4e+19, "valence_top_at": "Γ", "distance_to_the_next_valence_band_eV": 0.17}, "ground_state": {"method": "r²SCAN+rVV10", "program": "our DFT code", "energy_above_hull_meV_per_atom": 7, "magnetic_order_without_4f_moments": "none"}, "notes_on_the_results": {"notes": ["The remaining notes are on the crystal's structure and ground state.", "The ground state's band edges weren't searched for again with spin–orbit coupling, so its gap with that may be too wide."]}, "run_times": {"this_property": ["Our DFT code, r²SCAN+rVV10 single point with band energies (6 atoms, 48 k-points, bands at 64 k-points): 15 s on 4 vCPUs (Intel Xeon).", "Our DFT code, r²SCAN+rVV10 single point with band energies, 5 runs (6 atoms, 48 k-points): from 7 s (bands at 251 k-points) to 11 s (bands at 320 k-points) on 16 vCPUs (Intel Xeon), summing to 45 s.", "BoltzTraP2, band interpolation and Boltzmann transport (6 atoms, 5 bands, 798 irreducible k-points): 29 s on 4 vCPUs (AMD EPYC).", "Together these used 15 vCPU-minutes."]}}